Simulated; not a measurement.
{"formula": "La2PdPtO6", "space_group": "C2/m", "property": "Bader charges", "method": {"name": "r²SCAN, with Bader's analysis of the density", "program": "our DFT code", "known_error": "In our tests on over 100 crystals, our DFT code's and VASP's mean charges of an element differed by 0.01 e in the median, and by about 0.3 e at most, in perchlorates, where our DFT code's match a calculation with all the electrons."}, "notes": ["Sites are numbered by element in the order of the structure's list, and are given only where an element's atoms differ by 0.05 e or more.", "A Bader charge is not an oxidation state: in a salt it's usually smaller, and in an alloy it also counts how the atoms share the space.", "Our own script averages the atoms' charges, and gives any maximum of the density on a bond between two like atoms of a non-metal or metalloid to those atoms.", "The values leave out spin–orbit coupling."], "caution": "The crystal's structure or ground state is in some doubt; see the notes after the results.", "values": {"mean_charges_e": {"La": 2.14, "Pd": 0.85, "Pt": 1.56, "O": -1.12}, "charges_of_unlike_sites_e": {"O1": -1.2, "O2": -1.07}, "mean_basin_volumes_Å3": {"La": 18.1, "Pd": 16.0, "Pt": 12.9, "O": 11.8}}, "structure": {"cell": {"a": 10.638, "b": 5.369, "c": 5.138, "beta": 112.42}, "sites": [["La", "4i", 0.2344, 0, 0.7194], ["Pd", "2a", 0, 0, 0], ["Pt", "2d", 0, 0.5, 0.5], ["O", "4i", 0.3048, 0, 0.2145], ["O", "8j", 0.0805, 0.2487, 0.3144]], "relaxed_in": "r²SCAN", "starting_structure": "a calculated one from the Alexandria database"}, "ground_state": {"method": "r²SCAN", "program": "our DFT code", "energy_above_hull_meV_per_atom": 58, "magnetic_order": "none"}, "notes_on_the_results": {"notes": ["The remaining notes are on the crystal's structure and ground state.", "In our tests on compounds of Rh, Ir, Pd, Pt or Au with oxygen or a halogen, so narrow a gap in r²SCAN was typically 45 to 65% narrower than HSE06's, which may itself be too wide."]}, "run_times": {"this_property": ["Our DFT code, r²SCAN single point with Bader charges (10 atoms, 294 k-points): 15 s on 4 vCPUs (AMD EPYC)."]}}